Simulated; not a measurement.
{"formula": "Ca5As3H", "space_group": "P6_3/mcm", "property": "Bader charges", "method": {"name": "r²SCAN, with Bader's analysis of the density", "program": "our DFT code", "known_error": "In our tests on over 100 crystals, our DFT code's and VASP's mean charges of an element differed by 0.01 e in the median, and by about 0.3 e at most, in perchlorates, where our DFT code's match a calculation with all the electrons."}, "notes": ["A Bader charge is not an oxidation state: in a salt it's usually smaller, and in an alloy it also counts how the atoms share the space.", "Our own script averages the atoms' charges, and gives any maximum of the density on a bond between two like atoms of a non-metal or metalloid to those atoms."], "values": {"mean_charges_e": {"Ca": 1.39, "As": -2.05, "H": -0.81}, "mean_basin_volumes_Å3": {"Ca": 14.5, "As": 39.5, "H": 14.3}}, "structure": {"cell": {"a": 8.441, "c": 6.655}, "sites": [["Ca", "4d", "1/3", "2/3", 0], ["Ca", "6g", 0.2476, 0, 0.25], ["As", "6g", 0.6094, 0, 0.25], ["H", "2b", 0, 0, 0]], "relaxed_in": "r²SCAN", "starting_structure": "a calculated one from the Open Quantum Materials Database"}, "ground_state": {"method": "r²SCAN", "program": "our DFT code", "energy_above_hull_meV_per_atom": 0, "magnetic_order": "none"}, "notes_on_the_results": {"notes": ["The remaining notes are on the crystal's structure and ground state.", "At its size, the gap in r²SCAN is typically 20 to 40% too narrow, by our tests, and can be under half the real one."]}, "run_times": {"this_property": ["Our DFT code, r²SCAN single point with Bader charges (18 atoms, 150 k-points): 48 s on 4 vCPUs (Intel Xeon)."]}}